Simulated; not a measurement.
{"formula": "Na3AsS4", "space_group": "I-43m", "property": "relaxed structure and formation energy", "method": {"name": "r²SCAN", "program": "dft", "known_error": "On compounds other than oxides and halides in our tests, it missed measured formation enthalpies by 0.06 eV per atom and volumes by 1.6% on average. Its competing phases and elements may have used any of our builds. Put on one zero, their energies agreed within 0.13 meV per atom in nine of ten, but about one magnetic run in fifty ended in another state."}, "notes": ["A learned potential took the relaxation's first steps, and DFT finished it. No distortion of lower symmetry was looked for, except any that an order of spins or orbitals brings, so the crystal may be unstable against one.", "The hull is built from a list of measured and predicted phases of these elements, in the same method. Most of those were relaxed by a learned potential and then loosely by DFT, which in a few left the potential's cell as it was.", "The gap in r²SCAN is typically 20 to 30% too narrow, by our tests."], "structure": {"cell": {"a": 7.045}, "sites": [["Na", "6b", 0, 0.5, 0.5], ["As", "2a", 0, 0, 0], ["S", "8c", 0.1788, 0.1788, 0.1788]], "relaxed_in": "r²SCAN", "before_relaxation": {"source": "a calculated one, made by putting other elements into a structure from the Materials Project or the Crystallography Open Database and relaxing it with the learned potential PET-OMat", "space_group": "I-43m", "cell": {"a": 7.122}, "sites": [["Na", "6b", 0, 0.5, 0.5], ["As", "2a", 0, 0, 0], ["S", "8c", 0.1785, 0.1785, 0.1785]]}}, "values": {"formation_energy_eV_per_atom": -0.921, "energy_above_hull_meV_per_atom": 0, "cohesive_energy_eV_per_atom": 3.16, "band_gap_eV": 1.95, "gap_is_direct": true, "least_direct_gap_eV": 1.95, "density_g_per_cm3": 2.59, "volume_Å3_per_atom": 21.85, "magnetic_order": "none", "dimensions_of_bonding": 3, "is_polar": false, "nearest_neighbours_Å": {"As–S": 2.18, "Na–S": 2.88}, "neighbours": {"Na": "8 S (4 at 2.88 and 4 at 3.44 Å) [NaS₈ triangular dodecahedron]", "As": "4 S at 2.18 Å [AsS₄ tetrahedron]", "S": "1 As at 2.18 Å and 6 Na (3 at 2.88 and 3 at 3.44 Å)"}, "shortest_distances_of_other_pairs_Å": {"Na–Na": 3.52, "Na–As": 3.52}, "lowest_mixture_of_other_formulas": [{"formula": "Na3AsS3", "space_group": "P2_13", "share_of_atoms": 0.438, "formation_energy_eV_per_atom": -1.018, "structure_is_from": "the Materials Project"}, {"formula": "Na2AsS3", "space_group": "C2/m", "share_of_atoms": 0.375, "formation_energy_eV_per_atom": -0.845, "structure_is_by_analogy": true}, {"formula": "NaS2", "space_group": "I-42d", "share_of_atoms": 0.188, "formation_energy_eV_per_atom": -0.709, "structure_is_from": "the Materials Project"}], "energy_above_that_mixture_meV_per_atom": -26}, "notes_on_the_results": {"notes": ["Through its 8 S, Na shares faces with 4 Na, edges with 8 Na and 2 As, and corners with 8 Na and 4 As. Through its 4 S, As shares edges with 6 Na, and corners with 12 Na.", "The formation energy is relative to bcc Na, black As (not its usual form) and orthorhombic S₈.", "Another structure of this formula, one built by analogy with a form of Na₃PS₄, in space group P-42_1c, lies 4 meV per atom below the crystal, which counts as a tie, and its volume is about 2% larger.", "The relaxed crystal is itself among the listed phases, one built by analogy with a form of Na₃SbS₄.", "No moments survive from a start with parallel spins.", "The band gap is direct, at H."]}, "run_times": {"relaxation_and_ground_state": ["r²SCAN single point, 2 runs (8 atoms): 9 s (4×4×4 k-mesh, spin-polarised) and 15 s (6×6×6 k-mesh) on 4 vCPUs (Intel Xeon).", "r²SCAN relaxation (8 atoms, 4×4×4 k-mesh, 2 steps): 5 s on 4 vCPUs (Intel Xeon 6975P-C).", "r²SCAN single point with band energies, 3 runs (8 atoms, 4×4×4 k-mesh): from 5 s (bands at 32 k-points) to 17 s (bands at 34 k-points) on 4 vCPUs, summing to 32 s.", "Together these used 4.1 vCPU-minutes."]}}